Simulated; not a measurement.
{"material": "amorphous Al₃₈Ge₃₇Ti₂₅ oxide", "family": "optical oxide films and glasses", "design": {"base": "Ge", "second": "Ti", "second_percent": 25, "third": "Al", "third_percent": 38, "fourth": null, "fourth_percent": 0}, "nominal_atomic_percent": {"Al": 13.52, "Ge": 13.17, "O": 64.41, "Ti": 8.9}, "method": "One cell of this glass, which learned potentials quenched from the melt and DFT then relaxed. One cell's values scatter about the glass's. Springs kept the hot anions from pairing. So fast a quench leaves more disorder than a real glass has, and the composition may really crystallise or unmix. VASP then calculated the cells in r²SCAN+rVV10 at one k-point, without spin. A cell counts as relaxed if no force is over 0.15 eV/Å. A learned potential proposes how the ions follow a strain or a field, and directions in which it slides are pinned. That can leave one cell's modulus a fifth too high. The moduli are Voigt's averages, an upper bound. Neighbours are counted within 1.32 times the cation's usual distance to its three nearest anions, and their means are over the cations. The mean bond length averages each kind of bond's median. The formation energy is from the elements' crystals and molecules, whose runs had their own cutoff and k-meshes, with no correction. The electrons' responses are plain r²SCAN's. The spectrum is of independent electrons on a finer mesh, with the empty bands raised by HSE06's shift. Tauc's line is fitted where α is 30,000 to 200,000 per cm, and no gap is given where it ends well below the cells' lowest transitions. The index is at 633 nm, from ε∞ in a finite field, with that spectrum's dispersion.", "check_against_measurements": {"summary": "Against measurements on dense films and bulk glasses of oxides and oxynitrides, this method's mean error, and its root-mean-square error in a change, were: density 1% low and 5% (45 cases); Young's modulus 18% low and 21% (29 cases); index 1% high and 3% (34 cases); dielectric constant κ 3% low and 37% (76 cases); Tauc gap 13% low and 23% (31 cases, and 1 with no value). Over amorphous materials of all sorts, they were 1% high and 2% for 50 bond lengths, and 1% high and 13% for 53 coordination numbers. No formation energy or thermal conductivity was compared.", "properties": {"density": {"bar": "met", "least_change_taken_as_resolved": "12%"}, "Young's modulus": {"bar": "missed, with an error in a change of 21% (23% among films), against a bar of 11% and 64% for predicting no change", "least_change_taken_as_resolved": "26%"}, "refractive index": {"bar": "missed, with an error in a change of 4.1% among films, against a bar of 3.5% and 19% for predicting no change", "least_change_taken_as_resolved": "7%"}, "dielectric constant κ": {"bar": "missed, with an error in a change of 37% (45% among films), against a bar of 15% and 90% for predicting no change", "least_change_taken_as_resolved": "57%"}, "Tauc gap": {"bar": "missed, with an error in a change of 23%, against a bar of 9% and 39% for predicting no change", "least_change_taken_as_resolved": "26%"}, "mean bond length": {"bar": "missed, with an error in a change of 2.7% among films, against a bar of 2% and 22% for predicting no change", "least_change_taken_as_resolved": "4%"}, "mean coordination number": {"bar": "missed, with an error in a change of 13% (15% among films), against a bar of 10% and 69% for predicting no change", "least_change_taken_as_resolved": "17%"}}}, "atoms_in_the_cell": {"Al": 14, "Ge": 13, "O": 65, "Ti": 9}, "density_g_per_cm3": 3.917, "youngs_modulus_gpa": 102.055, "mean_coordination": 4.806, "mean_bond_length_angstrom": 1.85, "formation_energy_ev_per_atom": -2.654, "bulk_modulus_gpa": 71.682, "shear_modulus_gpa": 40.411, "failures": [], "structure_from_the_learned_potential": {"cubic_cell_side_angstrom": 10.598, "positions_angstrom": {"Al": [[6.556, 3.557, 1.358], [6.154, 4.828, 8.989], [9.025, 3.431, 9.683], [2.25, 5.845, 10.26], [2.285, 3.651, 7.878], [5.863, 2.103, 4.312], [9.71, 9.62, 5.915], [5.515, 7.618, 6.028], [2.543, 6.78, 7.26], [3.122, 1.424, 5.326], [8.764, 1.613, 4.582], [9.668, 3.261, 1.76], [8.297, 7.41, 5.114], [1.396, 3.319, 3.961]], "Ge": [[4.453, 4.355, 6.131], [10.412, 6.788, 2.013], [2.129, 0.199, 9.124], [2.831, 5.636, 2.797], [9.337, 4.65, 4.051], [5.094, 10.508, 6.589], [4.803, 7.362, 9.126], [4.863, 7.858, 1.978], [4.271, 1.27, 2.1], [0.645, 7.605, 4.757], [7.679, 8.315, 0.872], [2.187, 9.31, 1.172], [10.419, 1.511, 7.461]], "O": [[1.408, 6.719, 3.169], [7.351, 9.297, 10.016], [7.828, 9.393, 2.203], [0.694, 9.238, 2.073], [9.756, 7.305, 3.619], [2.525, 4.953, 1.234], [1.482, 6.746, 8.695], [8.04, 2.659, 5.94], [0.877, 0.111, 7.878], [5.599, 3.826, 4.74], [9.71, 5.092, 9.424], [3.178, 7.889, 1.439], [4.959, 6.009, 5.524], [4.282, 1.272, 3.949], [4.176, 7.645, 7.449], [8.099, 5.546, 4.862], [10.403, 3.046, 0.167], [2.723, 0.151, 2.117], [0.844, 6.717, 0.538], [7.203, 7.545, 6.622], [0.88, 2.845, 7.295], [1.87, 9.33, 10.062], [6.672, 7.423, 4.127], [1.643, 1.586, 4.403], [5.487, 9.291, 5.37], [1.579, 1.495, 10.13], [5.929, 9.67, 7.91], [9.748, 5.092, 2.308], [6.357, 6.585, 8.954], [3.045, 5.098, 7.144], [9.881, 0.875, 5.863], [0.829, 2.968, 2.311], [5.656, 4.054, 7.429], [5.216, 9.344, 2.762], [3.377, 0.101, 6.421], [3.514, 2.445, 0.974], [8.339, 9.237, 4.823], [8.718, 9.856, 7.38], [8.829, 3.058, 3.433], [3.906, 6.066, 9.782], [4.725, 8.758, 10.132], [6.274, 7.268, 1.111], [5.227, 0.581, 0.719], [0.232, 4.342, 4.829], [9.925, 7.713, 6.016], [6.735, 4.906, 2.463], [5.635, 3.862, 10.445], [3.33, 2.958, 6.126], [3.653, 2.912, 8.708], [9.147, 7.34, 0.764], [1.791, 4.246, 9.579], [2.839, 4.329, 3.917], [7.168, 0.863, 4.089], [7.625, 3.929, 8.689], [9.12, 7.709, 8.736], [2.045, 7.266, 5.691], [9.041, 2.009, 8.44], [9.819, 0.762, 3.291], [3.874, 0.423, 9.085], [6.194, 1.496, 8.993], [0.627, 9.453, 4.757], [4.47, 6.364, 2.945], [5.759, 2.394, 2.438], [8.151, 3.211, 0.747], [5.8, 1.488, 6.219]], "Ti": [[5.666, 10.324, 9.742], [7.142, 2.55, 7.467], [7.743, 8.626, 8.096], [4.639, 2.267, 9.911], [10.302, 6.685, 9.529], [1.648, 3.06, 0.442], [6.871, 9.614, 3.749], [0.793, 0.106, 3.353], [6.205, 5.58, 3.968]]}}, "structure_relaxed_by_dft": {"cubic_cell_side_angstrom": 10.579, "positions_angstrom": {"Al": [[6.546, 3.55, 1.365], [6.121, 4.829, 8.979], [9.001, 3.427, 9.662], [2.255, 5.824, 10.238], [2.288, 3.636, 7.847], [5.848, 2.097, 4.311], [9.702, 9.608, 5.915], [5.503, 7.615, 6.026], [2.548, 6.774, 7.245], [3.093, 1.406, 5.323], [8.739, 1.607, 4.566], [9.655, 3.263, 1.756], [8.292, 7.403, 5.1], [1.401, 3.308, 3.959]], "Ge": [[4.434, 4.35, 6.103], [10.399, 6.786, 2.013], [2.12, 0.192, 9.095], [2.835, 5.629, 2.794], [9.32, 4.643, 4.056], [5.075, 10.488, 6.591], [4.801, 7.364, 9.125], [4.855, 7.848, 1.948], [4.263, 1.243, 2.106], [0.65, 7.592, 4.753], [7.675, 8.309, 0.873], [2.17, 9.269, 1.157], [10.388, 1.507, 7.443]], "O": [[1.405, 6.708, 3.167], [7.35, 9.291, 9.998], [7.825, 9.392, 2.205], [0.669, 9.195, 2.059], [9.73, 7.291, 3.627], [2.533, 4.933, 1.23], [1.498, 6.732, 8.68], [8.013, 2.663, 5.921], [0.866, 0.1, 7.841], [5.576, 3.822, 4.717], [9.693, 5.083, 9.388], [3.161, 7.844, 1.43], [4.962, 6.013, 5.511], [4.265, 1.26, 3.955], [4.174, 7.641, 7.443], [8.078, 5.542, 4.867], [10.387, 3.06, 0.159], [2.718, 0.123, 2.105], [0.85, 6.689, 0.531], [7.194, 7.546, 6.603], [0.867, 2.842, 7.277], [1.849, 9.296, 10.025], [6.673, 7.429, 4.106], [1.627, 1.574, 4.389], [5.469, 9.278, 5.36], [1.559, 1.488, 10.096], [5.913, 9.644, 7.91], [9.736, 5.085, 2.309], [6.357, 6.586, 8.933], [3.042, 5.094, 7.122], [9.857, 0.879, 5.839], [0.834, 2.962, 2.308], [5.646, 4.059, 7.408], [5.197, 9.331, 2.759], [3.352, 0.087, 6.422], [3.5, 2.419, 0.972], [8.329, 9.233, 4.822], [8.713, 9.856, 7.382], [8.818, 3.05, 3.427], [3.919, 6.045, 9.768], [4.726, 8.751, 10.156], [6.283, 7.243, 1.113], [5.237, 0.573, 0.722], [0.239, 4.33, 4.831], [9.913, 7.705, 6.019], [6.739, 4.893, 2.465], [5.621, 3.858, 10.438], [3.307, 2.939, 6.125], [3.656, 2.92, 8.698], [9.137, 7.329, 0.762], [1.789, 4.236, 9.548], [2.845, 4.322, 3.924], [7.148, 0.861, 4.087], [7.595, 3.93, 8.683], [9.114, 7.699, 8.717], [2.062, 7.265, 5.677], [9.012, 2.011, 8.426], [9.788, 0.753, 3.265], [3.869, 0.423, 9.077], [6.186, 1.501, 8.982], [0.628, 9.442, 4.743], [4.475, 6.356, 2.94], [5.744, 2.384, 2.438], [8.136, 3.201, 0.744], [5.781, 1.489, 6.213]], "Ti": [[5.679, 10.318, 9.73], [7.114, 2.564, 7.453], [7.737, 8.609, 8.081], [4.627, 2.268, 9.904], [10.298, 6.67, 9.501], [1.64, 3.058, 0.437], [6.857, 9.593, 3.749], [0.779, 0.096, 3.33], [6.203, 5.58, 3.963]]}}, "run_times": ["melt and quench on the learned potential PET-MAD-S 1.6 (with VASP's single points, to correct its pressure), 6 runs (96 to 104 atoms): 6,625 to 7,726 s each on 4 vCPUs (AMD EPYC).", "r²SCAN+rVV10 relaxation in VASP, 6 runs (96 to 104 atoms): 1,055 to 2,399 s each on 16 vCPUs (AMD EPYC, Intel Xeon).", "r²SCAN response to a field in VASP, 4 runs (101 to 104 atoms): 1,467 to 2,743 s each on 16 vCPUs (AMD EPYC, Intel Xeon).", "r²SCAN+rVV10 force constants in VASP, 4 runs (101 to 104 atoms): 936 to 1,376 s each on 16 vCPUs (AMD EPYC, Intel Xeon).", "r²SCAN+rVV10 elastic constants in VASP, 6 runs (96 to 104 atoms): 1,632 to 2,707 s each on 16 vCPUs (AMD EPYC, Intel Xeon).", "HSE06 levels in VASP, 4 runs (101 to 104 atoms): 251 to 418 s each on 16 vCPUs (AMD EPYC, Intel Xeon).", "r²SCAN optical spectrum in VASP, 4 runs (101 to 104 atoms): 808 to 1,142 s each on 16 vCPUs (AMD EPYC, Intel Xeon)."]}